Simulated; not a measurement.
{"formula": "ScP3O9", "space_group": "Cc", "property": "orbital make-up of the electronic states", "method": {"name": "r²SCAN, with Löwdin's projections of the states", "program": "our DFT code", "known_error": "In our tests on 61 crystals, our DFT code and VASP agreed within 0.05 eV on a centre and 1 point on a share nine times in ten, but another choice of orbitals often changes a share by 10 to 60% of itself, and typically moves a centre by 0.1 eV, or by 0.3 for an early metal's d and 0.7 for a metal's p."}, "notes": ["Our DFT code projects the states on free atoms' orbitals, made orthogonal by Löwdin's method, and our own script averages over energy, so counts and shares are approximate.", "A shell's centre is the mean energy of the middle 80% of its filled states, over all its element's atoms, and its marks are the means around their 10% and 90% points. Its count includes its share of the bonds, so a formally empty shell has one too.", "Energies are from the valence-band top, and states are counted down to −12 eV. A shell may have gaps between its marks, so its centre is a mean and needn't be a level. Weight in a distant band can pull a mark far out, and the centre too.", "The shares of the highest filled and the lowest empty state are means over any states that are degenerate with them. Those within 0.3 eV can differ, since a flatter band nearby can outweigh that state.", "The rest of the states lies in shells that aren't named, such as most elements' outer s, or in no orbital, as between the atoms. Most metals' empty p shells aren't projected on, so their neighbours' counts and shares take in part of that weight.", "The d shell of Sc is wide enough to take in part of the neighbours' states, so its weight in the filled states can be too high.", "The remaining notes are on the crystal's structure and ground state.", "The gap in r²SCAN is typically 20 to 30% too narrow, by our tests."], "caution": "Some of these results are doubtful; see the notes after them.", "values": {"filled_shells": {"Sc 3d": {"electrons_per_atom": 1.1, "centre_eV": -3.34, "lower_mark_eV": -5.9, "upper_mark_eV": -0.9}, "P 3p": {"electrons_per_atom": 1.1, "centre_eV": -5.7, "lower_mark_eV": -10.2, "upper_mark_eV": -1.9}, "O 2p": {"electrons_per_atom": 5.0, "centre_eV": -2.78, "lower_mark_eV": -7.1, "upper_mark_eV": -0.5}}, "shares_within_0.3_eV_of_the_valence_band_top_percent": {"O 2p": 97, "Sc 3d": 1, "P 3p": 1, "the rest": 2}, "shares_within_0.3_eV_of_the_conduction_band_bottom_percent": {"Sc 3d": 87, "O 2p": 6, "P 3p": 3, "the rest": 4}, "shares_of_the_highest_filled_state_percent": {"O 2p": 98, "P 3p": 1, "the rest": 2}, "shares_of_the_lowest_empty_state_percent": {"Sc 3d": 86, "P 3p": 6, "O 2p": 3, "the rest": 5}}, "structure": {"cell": {"a": 13.619, "b": 6.569, "c": 9.718, "beta": 127.13}, "sites": [["Sc", "4a", 0, 0.2358, 0], ["P", "4a", 0.1439, 0.1044, 0.829], ["P", "4a", 0.2417, 0.4329, 0.7285], ["P", "4a", 0.3543, 0.0851, 0.6691], ["O", "4a", 0.0397, 0.1228, 0.8393], ["O", "4a", 0.1285, 0.0444, 0.2018], ["O", "4a", 0.1536, 0.4182, 0.0952], ["O", "4a", 0.1709, 0.323, 0.7908], ["O", "4a", 0.2599, 0.2615, 0.6295], ["O", "4a", 0.2692, 0.067, 0.0145], ["O", "4a", 0.3621, 0.4905, 0.3824], ["O", "4a", 0.3974, 0.0217, 0.3318], ["O", "4a", 0.4488, 0.1678, 0.653]], "relaxed_in": "r²SCAN", "starting_structure": "a calculated one from the Materials Cloud three-dimensional crystals database, as copied in the data set Massive Atomic Diversity"}, "ground_state": {"method": "r²SCAN", "program": "our DFT code", "energy_above_hull_meV_per_atom": 8, "magnetic_order": "none"}, "notes_on_the_results": {"notes": ["What a shell has below the lowest energy that is counted, as in the 2s bands of N, O and F, is left out, so its count can be short. That limit may run through a band here, so the marks and centres of P 3p may depend on it.", "The remaining notes are on the crystal's structure and ground state.", "The crystal lies 8 meV per atom above another structure of this formula, one from the Materials Project in space group I-43d."]}, "run_times": {"this_property": ["Our DFT code, r²SCAN single point with density of states (26 atoms, 5×5×5 k-mesh, 10×10×10 k-mesh for the density of states): 1.9 min on 16 vCPUs (AMD EPYC)."]}}